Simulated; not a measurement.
{"formula": "CrMn3Ge", "space_group": "Cm", "property": "magnetic ground state among collinear orders", "method": {"name": "r²SCAN", "program": "dft", "known_error": "On metals of V to Ni other than oxides and halides in our tests, it told rightly whether a magnet has a net moment or is an antiferromagnet in 82 of 96, made strong magnets' net moments 14% too large on average, and gave moments to 13 of 22 that have no magnetic order. Its competing phases and elements may have used any of our builds. Put on one zero, their energies agreed within 0.13 meV per atom in nine of ten, but about one magnetic run in fifty ended in another state."}, "notes": ["The moments are spins alone, and a site's is that within a sphere whose radius is about 0.4 of its atom's shortest bond.", "A label such as Mn1 counts that element's sites, in the structure's order.", "r²SCAN puts the magnetic metals Cr, Fe and Co too low in energy beside many of their compounds, so one that has been made can seem unstable, most of all where that element is among its competing phases.", "Plain r²SCAN's moments in the antiferromagnetic metals that we tested were about right where the measured ones are large, but 1 to 2 μB too high where those are about 2 μB or less. Plain r²SCAN also gives moments, small or large, to many metals that have no magnetic order.", "r²SCAN's large moments on Mn made several metals' volumes over 5% too large in our tests."], "caution": "Some of these results are doubtful; see the notes after them.", "values": {"magnetic_order": "antiferromagnetic", "kind_of_order_is_decided_in_this_method": true, "net_moment_μB_per_formula_unit": 0.0, "site_moments_μB": {"Cr": [3.04, -3.04], "Mn1": [3.59, -3.59], "Mn2": [3.65, -3.65], "Mn3": [3.7, -3.7], "Ge": [0.06, -0.06]}, "list_of_orders": [{"order": "the ground state's order (spins opposed in all of the Cr–Mn1 pairs at 2.63 Å, all of the Cr–Mn2 pairs at 2.66 Å, all of the Cr–Mn3 pairs at 2.67 Å, all of the Cr–Mn2 pairs at 2.71 Å and all of the Mn1–Mn3 pairs at 2.72 Å)", "energy_meV_per_magnetic_atom": -390}, {"order": "spins opposed in all of the Cr–Mn1 pairs at 2.63 Å, all of the Cr–Mn2 pairs at 2.66 Å, none of the Cr–Mn3 pairs at 2.67 Å, all of the Cr–Mn2 pairs at 2.71 Å and all of the Mn1–Mn3 pairs at 2.72 Å", "energy_meV_per_magnetic_atom": -354}, {"order": "Cr opposed to Mn (spins opposed in all of the Cr–Mn1 pairs at 2.63 Å, all of the Cr–Mn2 pairs at 2.66 Å, all of the Cr–Mn3 pairs at 2.67 Å, all of the Cr–Mn2 pairs at 2.71 Å and none of the Mn1–Mn3 pairs at 2.72 Å)", "energy_meV_per_magnetic_atom": -347}, {"order": "parallel spins", "energy_meV_per_magnetic_atom": 0}]}, "structure": {"cell": {"a": 8.773, "b": 3.929, "c": 5.832, "beta": 134.6}, "sites": [["Cr", "2a", 0, 0, 0], ["Mn", "2a", 0.1926, 0, 0.8031], ["Mn", "2a", 0.3991, 0, 0.6059], ["Mn", "2a", 0.598, 0, 0.3965], ["Ge", "2a", 0.799, 0, 0.2027]], "relaxed_in": "r²SCAN", "starting_structure": "a calculated one from the Alexandria database"}, "ground_state": {"method": "r²SCAN", "program": "dft", "energy_above_hull_meV_per_atom": 56}, "notes_on_the_results": {"notes": ["By their coarse meshes of k-points, the list's energies can be several meV off.", "The crystal's relaxation moved far from the starting structure.", "Spins are opposed in all of the Cr–Mn1 pairs at 2.63 Å and in all of the Cr–Mn2 pairs at 2.66 Å.", "This is the lowest state found from 51 collinear starts. The list's distances and energies, per Cr or Mn atom, are from rougher runs with fewer k-points, on one structure close to the final one. With the two compared states relaxed and with the full k-points, this state lies 29 meV per Cr or Mn atom below the state that parallel spins led to. Some spins of a parallel start turned over by themselves, so there is no relaxed parallel state to compare with. The list leaves out further states, from −308 up."]}}